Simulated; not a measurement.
{"what": "The passage of one Na atom through monolayer h-BN with a Stone–Wales defect.", "series": ["Metals through monolayer h-BN with a Stone–Wales defect (the metal changes)", "Na through openings in monolayer h-BN (the opening changes)", "Na through sheets with a Stone–Wales defect (the sheet changes)"], "method": "Plane-wave PAW DFT in our DFT code, with a smooth cutoff about 510 eV, Gaussian smearing of 0.01 eV, a dipole correction and a search for lower electronic states at each minimum and top. Structures, and every value that names no other method, are from r²SCAN+rVV10 on Γ alone, at its own lattice constant. The values of HSE06+rVV10, rev-vdW-DF2, RPBE are single points at those structures, and not their own minima or saddles. HSE06's rVV10 has our DFT code's own fitted damping. RPBE has no dispersion. The periodic cell is neutral, with one guest, and the sheet free-standing, with no substrate, metal film or field. Energies are static, with no zero-point or thermal terms, and with collinear spin and no spin–orbit coupling.", "search": "The learned potential PET-MAD-S 1.6 proposed the structures: it dropped the atom on up to ten spots of each face (or of one, where they're alike) and put it at 16 random places in the sheet, all within 2.5 Å of the defect's middle, and relaxed 14 ways through, of which 3 had their minima relaxed in DFT. The minima and tops given here were then relaxed in r²SCAN+rVV10, with every atom free and the cell fixed, the tops by a climbing elastic band. The atom was also dropped into the widest channel in r²SCAN+rVV10 itself. The path is the lowest over all those hops, which may be joined through copies by symmetry. Hops that looked far lower than the highest weren't climbed. No path was tried on which the atom stays behind in place of one of the sheet's, so a lower route may exist.", "lab_check": "The barriers are unchecked, as we found no measured one for a metal's passage through a known opening. Against related measurements, mostly on supported sheets or bulk crystals, r²SCAN+rVV10 missed two of our marks. Taking a top under the free atom's energy plus 0.3 eV as passable, it gave 4 of 5 reported outcomes (3 of them inferred with DFT's help), but not the only one that was blocked, Au at bilayer silica. For K on graphene it gave a binding 46% (0.46 eV) stronger, and a height just over 7% lower, than those on graphite, against marks of 25% and 7%. It met our marks on 6 bond lengths in graphene's holes (1.2% off on average; 4 are EXAFS fits of N-doped carbon powders) and on adatoms' sites and magnetism (5 of 6 right, but not Co's site).", "known_errors": "The search can miss a lower path or minimum. A second one, with other random starts and twice the effort, moved 5 of 58 random cases' barriers by over 0.1 eV: one down by 0.4 eV (53%), and four up by 8 to 14%. Another learned potential led DFT to a barrier over 0.1 eV lower in 2 of 27 (by 4 to 5%), and to such a deeper minimum in 1 of 28 (by 7% of its binding). Cells about twice as large moved 10 barriers by 0.05 eV on average (1.5% of their mean, but 45% of the smallest), and their binding energies by up to 7%, though the cases that depend most on the k-mesh weren't among them. In 4 cases VASP, on the same structures, differed by up to 0.02 eV in the barrier (at most 8%) and up to 0.13 eV in the binding energy (29% of that one).", "definitions": "A minimum counts if the guest has pulled none of the sheet's atoms from its place and lies within 3.3 Å of the defect's axis, or else only where no other was found. A landing is the lowest such one that an atom dropped from that side relaxed into, which can lie within the sheet, or at which the proposed paths stopped at over 0.5 Å from the middle on that side, if the way from there has the same top. A barrier is the path's top over that landing, so it leaves out the energy to get away again afterwards. The binding energy is the free atom's and the empty sheet's, less that of the deepest minimum that counts, which needn't lie on the path. A height is over the sheet's middle plane, as that lies about the atom. The solid metal is bcc Na.", "empty_sheet": {"cell": "B36N36", "unstrained_lattice_constant_A": 2.499, "faces_are_alike": false, "widest_straight_channel_radius_to_the_nuclei_A": 1.52, "buckling_A": 1.64, "cell_moment_muB": {"r²SCAN+rVV10": 0.0, "HSE06+rVV10": 0.0, "rev-vdW-DF2": 0.0, "RPBE": 0.0}, "highest_filled_and_lowest_empty_level_from_the_upper_vacuum_eV": {"r²SCAN+rVV10": [-5.66, -1.74], "HSE06+rVV10": [-6.22, -1.52]}, "about": "This is the lowest form that was found from starts near the plain cut. One whose atoms have hopped to other sites could be lower.", "largest_move_as_the_opening_relaxed_A": 0.89}, "free_atom_moment_muB": {"r²SCAN+rVV10": 1.0, "HSE06+rVV10": 1.0, "rev-vdW-DF2": 1.0, "RPBE": 1.0}, "outcome": "In the atom's deepest minimum the rotated bond has turned back, so the defect is gone, which gains the sheet alone 7.2 eV in r²SCAN+rVV10. The lowest path that was found goes by way of that healed sheet, so its top is no barrier for passing through the defect, and neither that nor a binding energy is given.", "landing_from_above": {"height_A": 3.62, "nearest_neighbours_A": {"N": [3.63], "B": [3.86, 3.87, 3.97]}, "guest_hirshfeld_moment_muB": 0.83, "guest_bader_charge_e": 0.11, "sheet_bonds_opened": ["B–B from 1.69 to 2.50 Å", "N–N from 1.45 to 2.50 Å"], "sheet_bonds_made": ["B–N from 2.47 to 1.44 Å", "B–N from 2.64 to 1.44 Å"], "largest_move_of_a_sheet_atom_A": 1.05, "cell_moment_muB": {"r²SCAN+rVV10": 1.0, "HSE06+rVV10": 1.0, "rev-vdW-DF2": 1.0, "RPBE": 1.0}, "highest_filled_and_lowest_empty_level_from_the_upper_vacuum_eV": {"r²SCAN+rVV10": [-3.1, -1.89], "HSE06+rVV10": [-3.21, -1.84]}}, "landing_from_below": {"height_A": -3.63, "nearest_neighbours_A": {"N": [3.63], "B": [3.88, 3.92, 3.93]}, "guest_hirshfeld_moment_muB": 0.83, "guest_bader_charge_e": 0.11, "sheet_bonds_opened": ["B–B from 1.69 to 2.50 Å", "N–N from 1.45 to 2.50 Å"], "sheet_bonds_made": ["B–N from 2.47 to 1.44 Å", "B–N from 2.64 to 1.44 Å"], "largest_move_of_a_sheet_atom_A": 1.05, "cell_moment_muB": {"r²SCAN+rVV10": 1.0, "HSE06+rVV10": 1.0, "rev-vdW-DF2": 1.0, "RPBE": 1.0}, "highest_filled_and_lowest_empty_level_from_the_upper_vacuum_eV": {"r²SCAN+rVV10": [-3.04, -1.83], "HSE06+rVV10": [-3.14, -1.77]}}, "top_of_the_path": {"height_A": -0.02, "nearest_neighbours_A": {"N": [1.95, 2.1, 2.1, 2.5, 2.5], "B": [2.05, 2.25, 2.25, 2.52, 2.52]}, "guest_hirshfeld_moment_muB": 0.04, "guest_bader_charge_e": 0.83, "sheet_bonds_opened": ["B–B from 1.69 to 2.23 Å", "N–N from 1.45 to 3.76 Å"], "sheet_bonds_made": ["B–N from 2.64 to 1.47 Å"], "largest_move_of_a_sheet_atom_A": 1.51, "cell_moment_muB": {"r²SCAN+rVV10": 1.0, "HSE06+rVV10": 1.0, "rev-vdW-DF2": 1.0, "RPBE": 1.0}, "highest_filled_and_lowest_empty_level_from_the_upper_vacuum_eV": {"r²SCAN+rVV10": [-5.13, -2.94], "HSE06+rVV10": [-5.78, -2.69]}, "energy_of_bending_the_sheet_alone_eV": 3.17}, "path": {"about": "From above to below, in r²SCAN+rVV10. Energies count from the landing from above, and the images' include the smearing's entropy.", "steps": [{"minimum_eV": 0.0, "height_A": 3.62, "nearest_neighbours_A": {"N": [3.63], "B": [3.86, 3.87, 3.97]}}, {"hop": "not climbed, as it looked far lower than the highest"}, {"minimum_eV": 7.11, "height_A": 2.94, "nearest_neighbours_A": {"N": [2.86, 2.98], "B": [3.22]}}, {"hop": "not climbed, as it looked far lower than the highest"}, {"minimum_eV": 0.0, "height_A": 3.69, "nearest_neighbours_A": {"N": [3.78], "B": [3.86, 3.93]}}, {"hop": "climbed", "top_eV": 9.32, "images_height_A": [3.69, 3.56, 2.72, 1.89, -0.02, -1.81, -2.24, -2.88, -3.63], "images_eV": [0.0, 0.0, 0.26, 4.18, 9.32, 6.18, 0.98, 0.12, 0.0], "images_cell_moment_muB": [1.0, 1.0, 1.0, 1.0, 1.0, 1.0, 1.0, 1.0, 1.0]}, {"minimum_eV": 0.0, "height_A": -3.63, "nearest_neighbours_A": {"N": [3.63], "B": [3.88, 3.92, 3.93]}}], "crosses_this_far_from_the_axis_A": 1.2, "higher_paths_tops_eV": [9.63]}, "structures": {"about": "Cartesian positions in Å, from r²SCAN+rVV10, of the guest and of 24 of the sheet's atoms about its way.", "cell": [[14.996, 0.0, 0.0], [-7.498, 12.987, 0.0], [0.0, 0.0, 14.0]], "empty": ["B -0.38 -0.44 -0.41", "N 0.29 0.62 0.12", "B -1.72 2.45 0.18", "N -0.36 1.90 0.38", "N -1.79 3.93 0.28", "B 0.43 -1.92 -0.59", "N 1.75 -2.51 -0.36", "B 1.76 0.66 0.34", "N 2.94 -0.26 0.14", "B 0.75 2.72 0.72", "N 1.98 1.99 0.79", "B -0.60 4.75 0.47", "N 0.67 4.13 0.76", "B 2.96 -1.73 -0.09", "B 4.28 0.40 0.23", "B 3.22 2.64 0.67", "N -4.33 -0.40 -0.32", "N -3.21 -2.63 -0.62", "B -3.01 0.27 -0.32", "N -1.82 -0.55 -0.58", "B -4.26 2.45 -0.03", "N -2.97 1.72 -0.06", "B -1.95 -1.98 -0.74", "N -0.71 -2.74 -0.86"], "landing_from_above": ["Na -1.89 -0.17 3.60", "B -0.62 0.36 -0.02", "N 0.62 -0.36 -0.01", "B -1.87 2.53 -0.01", "N -0.62 1.80 -0.01", "N -1.87 3.97 0.00", "B 0.63 -1.80 -0.01", "N 1.87 -2.53 0.00", "B 1.88 0.36 0.00", "N 3.12 -0.36 0.00", "B 0.63 2.53 0.00", "N 1.87 1.80 0.00", "B -0.62 4.69 0.00", "N 0.62 3.97 0.00", "B 3.12 -1.80 0.00", "B 4.37 0.36 0.00", "B 3.12 2.53 0.00", "N -4.37 -0.36 -0.01", "N -3.12 -2.53 -0.01", "B -3.13 0.36 -0.02", "N -1.87 -0.36 -0.02", "B -4.37 2.53 -0.01", "N -3.12 1.80 -0.01", "B -1.87 -1.81 -0.02", "N -0.62 -2.53 -0.01"], "landing_from_below": ["Na -0.69 1.87 -3.61", "B -0.62 0.36 0.02", "N 0.62 -0.36 0.01", "B -1.88 2.53 0.02", "N -0.62 1.80 0.02", "N -1.87 3.97 0.01", "B 0.62 -1.80 0.00", "N 1.87 -2.53 0.00", "B 1.88 0.36 0.01", "N 3.12 -0.36 0.00", "B 0.63 2.53 0.02", "N 1.87 1.80 0.01", "B -0.62 4.69 0.01", "N 0.62 3.97 0.01", "B 3.12 -1.80 0.00", "B 4.37 0.36 0.00", "B 3.12 2.53 0.00", "N -4.37 -0.36 0.00", "N -3.12 -2.53 0.00", "B -3.12 0.36 0.01", "N -1.87 -0.36 0.01", "B -4.37 2.53 0.01", "N -3.12 1.80 0.02", "B -1.87 -1.80 0.00", "N -0.62 -2.53 0.00"], "top_of_the_path": ["Na -0.63 0.99 -0.05", "B -0.62 -0.37 -1.58", "N 0.67 -0.44 -0.87", "B -1.81 2.66 0.90", "N -0.62 2.18 1.50", "N -1.88 4.07 0.57", "B 0.66 -1.88 -0.55", "N 1.88 -2.55 -0.29", "B 1.81 0.38 -0.26", "N 3.08 -0.34 -0.19", "B 0.56 2.66 0.90", "N 1.73 1.77 0.26", "B -0.62 4.78 0.51", "N 0.63 4.07 0.57", "B 3.11 -1.79 -0.22", "B 4.34 0.37 -0.04", "B 3.03 2.50 0.20", "N -4.33 -0.34 -0.19", "N -3.13 -2.55 -0.29", "B -3.06 0.38 -0.26", "N -1.92 -0.44 -0.87", "B -4.28 2.50 0.20", "N -2.98 1.77 0.26", "B -1.91 -1.88 -0.55", "N -0.62 -2.58 -0.56"]}, "run_times": ["relaxation with r²SCAN+rVV10 in our DFT code (2 atoms): 4 s on 8 vCPUs (AMD EPYC).", "starting structures, relaxed by the learned potential PET-MAD-S 1.6 (72 atoms): 128 s on 4 vCPUs (AMD EPYC).", "r²SCAN+rVV10 relaxations in our DFT code, with searches for lower electronic states, 25 runs (72 to 73 atoms): 30 to 366 s each on 16 vCPUs (AMD EPYC, Intel Xeon).", "a search for resting places and paths, by the learned potential PET-MAD-S 1.6 (73 atoms): 1,493 s on 8 vCPUs (AMD EPYC).", "r²SCAN+rVV10 climbing elastic band in our DFT code, with a search for lower electronic states at its top, 4 runs (73 atoms): 767 to 2,946 s each on 16 vCPUs (AMD EPYC, Intel Xeon, Intel Xeon 6975P-C).", "single points in our DFT code, with searches for lower electronic states, by r²SCAN+rVV10, rev-vdW-DF2, RPBE, 5 runs (1 to 73 atoms): 46 to 222 s each on 16 vCPUs (AMD EPYC, Intel Xeon).", "HSE06+rVV10 single point in our DFT code, started from r²SCAN+rVV10's, with searches for lower electronic states, 3 runs (73 atoms): 160 to 320 s each on 16 vCPUs (AMD EPYC, Intel Xeon).", "single points in our DFT code, with searches for lower electronic states, by r²SCAN+rVV10 (72 atoms): 168 s on 16 vCPUs (Intel Xeon).", "HSE06+rVV10 single point in our DFT code, started from r²SCAN+rVV10's, with searches for lower electronic states, 2 runs (1 to 72 atoms): 15 to 19 s each on one H200.", "r²SCAN+rVV10 relaxation of the solid metal in our DFT code (1 atoms): 18 s on 8 vCPUs (AMD EPYC)."]}